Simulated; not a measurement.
{"formula": "Rb2VBrCl6", "space_group": "C2", "property": "relaxed structure and formation energy", "method": {"name": "r²SCAN+rVV10", "program": "dft"}, "notes": ["A learned potential took the relaxation's first steps, and DFT finished it. No distortion of lower symmetry was looked for, except any that an order of spins or orbitals brings, so the crystal may be unstable against one.", "The hull is built from a list of measured and predicted phases of these elements, in the same method. Most of those were relaxed by a learned potential and then loosely by DFT, which in a few left the potential's cell as it was.", "In our tests the cohesive energies of 22 transition metals missed by 0.4 eV per atom on average, and a compound carries its elements' errors in proportion.", "A label such as Cl1 counts that element's sites, in the structure's order.", "The formation energy is relative to bcc Rb, bcc V, solid Br₂ and Cl₂ molecules.", "Our list of phases has no other structure of this formula, so none was compared.", "Its gap is called direct or indirect in the zone of the magnetic cell, which is twice as large as the crystal's primitive cell and folds its bands.", "Without a U, the gap in r²SCAN+rVV10 of a compound with moments on an open d shell can be several times too narrow.", "r²SCAN+rVV10 can choose the wrong magnetic order, or give one to a crystal that really has none."], "structure": {"cell": {"a": 11.769, "b": 6.936, "c": 7.381, "beta": 112.18}, "sites": [["Rb", "4c", 0.2045, 0, 0.2552], ["V", "2a", 0, 0.5281, 0], ["Br", "2b", 0, 0.2633, 0.5], ["Cl", "4c", 0.0692, 0.7533, 0.8345], ["Cl", "4c", 0.0756, 0.264, 0.8544], ["Cl", "4c", 0.191, 0.5065, 0.2633]], "relaxed_in": "r²SCAN+rVV10", "before_relaxation": {"source": "a calculated one from the Alexandria database", "space_group": "C2", "cell": {"a": 11.627, "b": 6.961, "c": 8.434, "beta": 112.45}, "sites": [["Rb", "4c", 0.2133, 0, 0.2834], ["V", "2a", 0, 0.4993, 0], ["Br", "2b", 0, 0.2425, 0.5], ["Cl", "4c", 0.0773, 0.7372, 0.8761], ["Cl", "4c", 0.09, 0.2735, 0.8974], ["Cl", "4c", 0.1785, 0.5051, 0.2529]]}}, "values": {"formation_energy_eV_per_atom": -1.663, "energy_above_hull_meV_per_atom": 85, "cohesive_energy_eV_per_atom": 3.26, "band_gap_eV": 0.89, "gap_is_direct": false, "least_direct_gap_eV": 0.91, "density_g_per_cm3": 3.06, "volume_Å3_per_atom": 27.9, "magnetic_order": "antiferromagnetic", "kind_of_order_is_decided_in_this_method": true, "net_moment_μB_per_formula_unit": 0.0, "dimensions_of_bonding": 3, "is_polar": true, "nearest_neighbours_Å": {"V–Cl": 2.31, "Br–Cl": 2.42, "Rb–Cl": 3.29}, "neighbours": {"Rb": "9 Cl at 3.29 to 3.59 Å and 1 Br at 3.65 Å [1 more Br at 3.96 Å]", "V": "6 Cl (2 at 2.31, 2 at 2.36 and 2 at 2.45 Å) [VCl₆ octahedron, angles 83 to 95°]", "Br": "2 Cl at 2.42 Å (180° apart) and 2 Rb at 3.65 Å", "Cl1": "1 V at 2.31 Å and 3 Rb (1 at 3.37, 1 at 3.46 and 1 at 3.48 Å)", "Cl2": "1 Br at 2.42 Å, 1 V at 2.45 Å (Br–Cl–V 115°) and 3 Rb (1 at 3.32, 1 at 3.41 and 1 at 3.59 Å)", "Cl3": "1 V at 2.36 Å and 3 Rb (1 at 3.29, 1 at 3.43 and 1 at 3.52 Å)"}, "lowest_mixture_of_other_formulas": [{"formula": "Rb2VCl6", "space_group": "Fm-3m", "share_of_atoms": 0.9, "formation_energy_eV_per_atom": -1.942, "structure_is_from": "the Materials Project"}, {"formula": "Br2", "share_of_atoms": 0.1}], "energy_above_that_mixture_meV_per_atom": 85}, "notes_on_the_results": {"on_the_method": {"known_error": "On compounds with a large volume per atom in our tests, it missed measured formation enthalpies by 0.06 eV per atom and volumes by 1.7% on average. Its competing phases and elements may have used any of our builds. Put on one zero, their energies agreed within 0.13 meV per atom in nine of ten, but about one magnetic run in fifty ended in another state."}}, "run_times": {"relaxation_and_ground_state": ["The learned potential PET-OMat, first guess at the structure, which DFT may not use (10 atoms): 10 s on 4 vCPUs (AMD EPYC).", "r²SCAN+rVV10 single point (10 atoms, 30 k-points, spin-polarised): 3.1 min on 4 vCPUs (Intel Xeon).", "r²SCAN+rVV10 single point (10 atoms, 60 k-points, spin-polarised, light settings): 28 s on 16 vCPUs (Intel Xeon).", "r²SCAN+rVV10 relaxation, 4 runs: from 11 s (10 atoms, 75 k-points, 7 steps) to 1.9 min (20 atoms, 45 k-points, spin-polarised, 16 steps) on 16 vCPUs (Intel Xeon), summing to 3.2 min.", "r²SCAN+rVV10 single point, 27 runs (spin-polarised): from 8 s (10 atoms, 84 k-points, light settings) to 2.0 min (20 atoms, 80 k-points) on 16 vCPUs (Intel Xeon), summing to 9.6 min.", "r²SCAN+rVV10 single point, 6 runs (10 atoms, light settings): from 14 s (45 k-points) to 33 s (48 k-points, spin-polarised) on 4 vCPUs (Intel Xeon), summing to 2.9 min.", "r²SCAN+rVV10 single point with band energies, 2 runs (20 atoms, 72 k-points, spin-polarised): 57 s (bands at 77 k-points) and 1.8 min (bands at 17 k-points) on 16 vCPUs (Intel Xeon).", "Together these used 4.7 vCPU-hours."]}}